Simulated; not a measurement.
{"formula": "MgMnVF6", "space_group": "P4_2nm", "property": "magnetocrystalline anisotropy and orbital moments", "method": {"name": "r²SCAN with spin–orbit coupling, in the projected form, by second variation, without the spins' canting", "program": "dft", "known_error": "On insulators with first-row d³ or high-spin d⁵ ions in our tests, it missed the measured anisotropy by up to 0.35 meV per magnetic atom. On eight of those in the DFT code, second variation missed by up to 0.13 meV, which was half of that crystal's measured value, and gave the wrong sign for one with a tiny anisotropy. r²SCAN has no unique form for spins that can tilt. On 60 random magnets with small cells, in the DFT code but with older PAW data and coarser k-meshes, the spin–orbit part in its multicollinear form, which we trust less, differed from the projected form's by a median of 21%, and had the other sign for 6."}, "notes": ["The anisotropy is for 0 K, and includes the dipolar energy. We haven't tested the orbital moments against measurements.", "The remaining notes are on the crystal's structure and ground state.", "In our tests on five chlorides and bromides, the gap in r²SCAN with a U was up to 1.5 eV too narrow. We have tested no fluoride, whose gap may be several eV too narrow.", "r²SCAN+U can choose the wrong magnetic order, or give one to a crystal that really has none."], "caution": "Some of these results are doubtful; see the notes after them.", "values": {"anisotropy_constant_MJ_per_m3": -0.091, "anisotropy_energy_meV_per_magnetic_atom": -0.031, "easy_plane_at_right_angles_to": "c", "direction_is_clear_of_the_known_error": false, "spin_magnetisation_T": 0.21, "orbital_moments_μB": {"spins along c": {"Mn": 0.002, "V": -0.025}, "spins along a": {"Mn": 0.002, "V": -0.026}}}, "structure": {"cell": {"a": 4.783, "c": 9.566}, "sites": [["Mg", "2a", 0, 0, 0], ["Mn", "2a", 0, 0, 0.3334], ["V", "2a", 0, 0, 0.6658], ["F", "4c", 0.1897, 0.1897, 0.8395], ["F", "4c", 0.1932, 0.1932, 0.1576], ["F", "4c", 0.2057, 0.2057, 0.5018]], "relaxed_in": "r²SCAN+U (U = 1.7 eV on Mn and 1 eV on V)", "starting_structure": "a calculated one from the Alexandria database"}, "ground_state": {"method": "r²SCAN+U", "program": "dft", "energy_above_hull_meV_per_atom": 5, "magnetic_order": "ferrimagnetic"}, "notes_on_the_results": {"notes": ["In the calculated order, spins are opposed in all of the Mn–V pairs at 3.18 Å and in all at 3.74 Å. The real crystal's pattern can be another.", "Spin–orbit coupling is added to the collinear state by second variation. In r²SCAN the spin moments within atomic spheres are Mn 4.23, V −2.26 μB. This calculation leaves out the U, so its moments and gap differ from the ground state's. The magnetic atoms are taken to be those of Mn and V. Without spin–orbit coupling, and on a rough k-mesh, the gap is about 1.9 eV.", "The spins come out lying in the plane at right angles to c. Along c they cost 0.0312 meV per magnetic atom more, so K = −0.091 MJ/m³. K is less than semilocal functionals usually miss by in an insulator, so which direction is easier isn't settled.", "In meV per magnetic atom, the energy along a less that along c is made of −0.0101 from spin–orbit coupling in second variation and −0.0212 from the dipolar fields between the atoms (without a sample's shape). Half the change in each element's spin–orbit energy is Mg +0.0000, Mn +0.0036, V −0.0125, F −0.0011. That splits what two elements cause together equally between them, and would add up to the first part if second order were exact.", "Orbital moments are means over a site's atoms, projected on orthogonalised (Löwdin) atomic orbitals, in second variation, and positive where parallel to the atom's spin.", "The anisotropy field 2|K|/M would be 1.08 T, but no field, magnetic hardness or energy product is given as a value, since K's sign isn't settled.", "The dipolar part is summed over the spin density of the run without spin–orbit coupling. It leaves out each atom's field on itself, taking an atom to be all the points that lie nearest to it. With touching spheres as the atoms, it would be −0.0269 meV per magnetic atom, in place of −0.0212.", "In its projected form, r²SCAN sees the spin density only along the direction that is being tested, so a tilt of the spins away from that direction has no exchange field. Symmetry lets the spins cant when they lie along some of these directions. The projected form leaves out the energy of that canting, which can exceed the whole anisotropy, and reverse its sign. Second variation in the multicollinear form, which includes canting but can also give an ion a false anisotropy, above all one of spin ½, would make the whole energy along a less that along c −0.0278 meV per magnetic atom, in place of −0.0312.", "The finest k-mesh has 600 points, with a smearing of 0.05 eV. The directions are compared by their free energies at that smearing. The PAW data and the cutoff, of 627 eV, are the defaults of the DFT code."]}, "run_times": {"this_property": ["r²SCAN single point (18 atoms, 75 k-points, spin-polarised): 48 s on 4 vCPUs (Intel Xeon).", "NumPy and SciPy, dipolar sum over the spin density: 25 s on 4 vCPUs (Intel Xeon).", "r²SCAN single point with force-theorem magnetic anisotropy, continued from the converged state, 2 runs (18 atoms, 75 k-points, 600-point k-mesh for the non-self-consistent bands, spin-polarised): 6.7 to 8.9 min each on 4 vCPUs (Intel Xeon).", "Together these used 67 vCPU-minutes."]}}